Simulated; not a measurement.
{"series": "added HF (1/8 for each (1×1) cell), on bare (100) faces of the class: group IV", "what_changes": "the material, and with it the slab's cell and thickness", "about": "These values are gathered from the members' own records, and the series may have further members that aren't given here. A pair of members is compared in the methods that have both. The methods disagree on it if two put it in opposite orders, each by more than any stated margin, and it's otherwise too close to tell if one is within that margin. Signs are counted likewise. A percentage is null where the mean size is within the margin. Agreement between methods doesn't show that they're right.", "quantities": [{"quantity": "the mean energy of HF(g) → HF(surface, split or whole), in eV", "methods_and_checks": ["r²SCAN+rVV10, on the lowest structures that a search on learned potentials and DFT's relaxations found. A mean or a change counts from the starting surface. RPBE, rev-vdW-DF2 and HSE06 are single points on the r²SCAN+rVV10 structures and lattice, and of those only rev-vdW-DF2 has dispersion. The cell keeps the untreated lattice, so a modified layer can be strained. Energies have no zero-point, thermal or spin–orbit terms, and none is a barrier. Against measurements, r²SCAN+rVV10 overbound atoms on metals by a mean 12% of their bonds (28% for halogens), where RPBE erred by 5%, and its shifts of levels were off by 38%. Both missed our marks. No binding energy was checked on a semiconductor."], "members": [{"member": "bare Ge(100), with buckled dimers (p(2×2)), at 0.8 per nm²", "note": "The added atoms lie on the surface, and break none of its back bonds. Still whole: 0 of the 1 HF.", "r²SCAN+rVV10": -1.65, "RPBE": -1.06, "rev-vdW-DF2": -1.27, "HSE06": -1.44}, {"member": "bare Si(100), with buckled dimers (p(2×2)), at 0.8 per nm²", "note": "The added atoms lie on the surface, and break none of its back bonds. Still whole: 0 of the 1 HF.", "r²SCAN+rVV10": -3.11, "RPBE": -2.53, "rev-vdW-DF2": -2.81, "HSE06": -2.94}, {"member": "bare Si₀.₅Ge₀.₅(100), with buckled dimers (p(2×2)), at 0.8 per nm²", "note": "The added atoms lie on the surface, and break none of its back bonds. Still whole: 0 of the 1 HF.", "r²SCAN+rVV10": -2.64, "RPBE": -1.98, "rev-vdW-DF2": -2.24, "HSE06": -2.44}], "agreement": {"margin": 0.03, "all methods": {"on_each_member's_sign": {"agree": 3, "disagree": 0}, "on_each_pair's_order": {"agree": 3, "disagree": 0}}, "RPBE against r²SCAN+rVV10": {"on_each_member's_sign": {"agree": 3, "disagree": 0}, "on_each_pair's_order": {"agree": 3, "disagree": 0}, "mean_difference": 0.61, "mean_absolute_difference_as_percent_of_the_mean_size": 24.7, "mean_absolute_difference_in_changes_between_members_as_percent_of_their_mean_size": 5.5}, "rev-vdW-DF2 against r²SCAN+rVV10": {"on_each_member's_sign": {"agree": 3, "disagree": 0}, "on_each_pair's_order": {"agree": 3, "disagree": 0}, "mean_difference": 0.36, "mean_absolute_difference_as_percent_of_the_mean_size": 14.6, "mean_absolute_difference_in_changes_between_members_as_percent_of_their_mean_size": 6.8}, "HSE06 against r²SCAN+rVV10": {"on_each_member's_sign": {"agree": 3, "disagree": 0}, "on_each_pair's_order": {"agree": 3, "disagree": 0}, "mean_difference": 0.193, "mean_absolute_difference_as_percent_of_the_mean_size": 7.8, "mean_absolute_difference_in_changes_between_members_as_percent_of_their_mean_size": 2.7}}}, {"quantity": "the rise of the vacuum level over the slab's inside, in eV", "methods_and_checks": ["r²SCAN+rVV10, on the lowest structures that a search on learned potentials and DFT's relaxations found. A mean or a change counts from the starting surface. RPBE, rev-vdW-DF2 and HSE06 are single points on the r²SCAN+rVV10 structures and lattice, and of those only rev-vdW-DF2 has dispersion. The cell keeps the untreated lattice, so a modified layer can be strained. Energies have no zero-point, thermal or spin–orbit terms, and none is a barrier. Against measurements, r²SCAN+rVV10 overbound atoms on metals by a mean 12% of their bonds (28% for halogens), where RPBE erred by 5%, and its shifts of levels were off by 38%. Both missed our marks. No binding energy was checked on a semiconductor."], "members": [{"member": "bare Ge(100), with buckled dimers (p(2×2)), at 0.8 per nm²", "r²SCAN+rVV10": 0.28, "RPBE": 0.29, "rev-vdW-DF2": 0.3, "HSE06": 0.31}, {"member": "bare Si(100), with buckled dimers (p(2×2)), at 0.8 per nm²", "r²SCAN+rVV10": 0.1, "RPBE": 0.11, "rev-vdW-DF2": 0.12, "HSE06": 0.12}, {"member": "bare Si₀.₅Ge₀.₅(100), with buckled dimers (p(2×2)), at 0.8 per nm²", "r²SCAN+rVV10": 0.09, "RPBE": 0.11, "rev-vdW-DF2": 0.11, "HSE06": 0.12}], "agreement": {"margin": 0.03, "all methods": {"on_each_member's_sign": {"agree": 3, "disagree": 0}, "on_each_pair's_order": {"agree": 2, "disagree": 0, "too_close_to_tell": 1}}, "RPBE against r²SCAN+rVV10": {"on_each_member's_sign": {"agree": 3, "disagree": 0}, "on_each_pair's_order": {"agree": 2, "disagree": 0, "too_close_to_tell": 1}, "mean_difference": 0.0133, "mean_absolute_difference_as_percent_of_the_mean_size": 8.5, "mean_absolute_difference_in_changes_between_members_as_percent_of_their_mean_size": 5.3}, "rev-vdW-DF2 against r²SCAN+rVV10": {"on_each_member's_sign": {"agree": 3, "disagree": 0}, "on_each_pair's_order": {"agree": 2, "disagree": 0, "too_close_to_tell": 1}, "mean_difference": 0.02, "mean_absolute_difference_as_percent_of_the_mean_size": 12.8, "mean_absolute_difference_in_changes_between_members_as_percent_of_their_mean_size": 0.0}, "HSE06 against r²SCAN+rVV10": {"on_each_member's_sign": {"agree": 3, "disagree": 0}, "on_each_pair's_order": {"agree": 2, "disagree": 0, "too_close_to_tell": 1}, "mean_difference": 0.0267, "mean_absolute_difference_as_percent_of_the_mean_size": 17.0, "mean_absolute_difference_in_changes_between_members_as_percent_of_their_mean_size": 5.3}}}]}